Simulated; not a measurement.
{"formula": "Na3CePr2S6", "space_group": "C2/m", "property": "refractive index and optical absorption", "method": {"name": "r²SCAN+rVV10 by independent particles, moved to HSE06's gap, without excitons, local fields, phonons or spin–orbit coupling", "program": "our DFT code", "known_error": "We have no test on magnets or with 4f electrons held in the core, and in our tests on 54 other crystals with direct gaps over 1.2 eV, it missed the refractive index measured below the gap by 3% on average."}, "notes": ["Spin–orbit coupling, which is left out, splits a partly filled f shell, and may change the gap and this spectrum markedly.", "The onsets share the error of HSE06's gap. We have no test on such magnets, and in our tests on 44 magnetic insulators of 3d metals HSE06 missed the measured gap by 0.7 eV on average.", "Coordinates of k are in the reciprocal axes of the conventional cell.", "The remaining notes are on the crystal's structure and ground state.", "Pr is calculated as trivalent, with its 4f electrons held in the core, so their moment and levels are left out. Its PAW file is pslibrary's, regenerated with an added f projector that was set by agreement with VASP.", "r²SCAN leaves the 4f electron of trivalent Ce at the Fermi level, which can make an insulator a metal. A partly filled 4f shell has several states in r²SCAN, and a calculation can end in one that is up to 0.1 eV per atom above the lowest.", "Beside the open 4f shell of trivalent Ce, Eu or Yb, the gap in r²SCAN+rVV10 usually opens at the 4f levels, and was 4 to 8 times too narrow in our tests on five oxides.", "r²SCAN+rVV10 can choose the wrong magnetic order, or give one to a crystal that really has none."], "caution": "Some of these results are doubtful; see the notes after them.", "structure": {"cell": {"a": 7.181, "b": 12.439, "c": 7.002, "beta": 109.99}, "sites": [["Na", "2a", 0, 0, 0], ["Na", "4g", 0, 0.3334, 0], ["Ce", "2d", 0, 0.5, 0.5], ["Pr", "4h", 0, 0.1667, 0.5], ["S", "4i", 0.2471, 0, 0.7384], ["S", "8j", 0.2457, 0.3338, 0.7387]], "relaxed_in": "r²SCAN+rVV10", "starting_structure": "a calculated one from the Alexandria database"}, "values": {"refractive_index_at_long_wavelengths": 2.09, "electronic_permittivity": 4.36, "refractive_index_at_589_nm": 2.15, "refractive_index_at_589_nm_by_polarisation": {"perpendicular to the ab plane": 2.07, "along a": 2.19, "along b": 2.19}, "birefringence_at_long_wavelengths": 0.106, "birefringence_at_589_nm": 0.123, "abbe_number": null, "onset_of_direct_absorption_at_1_per_μm_eV": 2.96, "onset_above_band_gap_eV": 0.23, "onset_of_direct_absorption_at_10_per_μm_eV": 5.27, "direct_absorption_at_589_nm_per_μm": 0, "efficiency_of_an_ideal_solar_cell_0.5_μm_thick_by_direct_absorption_percent": 4.7}, "ground_state": {"method": "r²SCAN+rVV10", "program": "our DFT code", "energy_above_hull_meV_per_atom": 0, "magnetic_order_without_the_4f_moments_of_Pr": "ferromagnetic", "kind_of_order_is_decided_in_this_method": false}, "notes_on_the_results": {"notes": ["Every transition is moved up by 2.12 eV, which makes the least direct gap 2.74 eV, as in HSE06. That is also its band gap.", "The transition across r²SCAN+rVV10's least direct gap, at the zone-boundary point k = (0, 1, 0), is weak: its Kane energy 2|p|²/m is 0.02 eV, as a mean over polarisations. The first transition at that point whose mean Kane energy is 1 eV or more lies 2.51 eV higher.", "Some polarisation reaches 1 per μm at 2.85 eV, but from 4.10 to 5.16 eV none does, and only at 5.20 eV do they all. The first polarisation lies along a and the last along b, 90° apart. In between, the strongest absorption falls back to 0.43 per μm, at 4.82 eV.", "Up to 10 eV, the mean ε₂, smoothed by 0.1 eV, has peaks of 0.25 at 3.1 eV, 6.4 at 6.0 eV and 9.8 at 8.6 eV.", "The mean index rises by 0.0536 from 656 to 486 nm, for an Abbe number of 21.5, which doesn't count, since the crystal absorbs at or near those wavelengths.", "Sunlight (AM1.5G) offers 3.7 mA/cm² above the band gap of 2.74 eV, of which a film 500 nm thick on a mirror, with no reflection at its front, absorbs 2.1. With only the radiative loss of a perfect absorber with that gap, a film's efficiency would be 4.7%. That is as uncertain as the absorption near the edge.", "The shift exceeds the gap that it corrects, so the strength of the absorption near the edge is uncertain. Where that absorption is strong, the index is uncertain too, even at long wavelengths. In a magnet one shift for all transitions is crude, and those within an ion's own shell, which colour many such crystals, are missing. The 4f electrons of Pr are held in the core, so every transition from or to them is missing, and the real crystal can absorb light below these onsets. r²SCAN+rVV10 misplaces the f levels of Ce, so the transitions from or to them are unreliable.", "A weaker band lies below the main absorption, and the onset at 1 per μm may be either's.", "The remaining notes are on the crystal's structure and ground state.", "The magnetic order is undecided, since the lowest states are too close to rank with confidence. The spins lie 7.0 Å or more apart and hardly couple, so they would be paramagnetic at all but the lowest temperatures."]}, "run_times": {"this_property": ["Our DFT code, HSE06 single point with band energies (12 atoms, 3×3×3 k-mesh, bands at 5 k-points, spin-polarised): 4.1 min on 16 vCPUs (Intel Xeon).", "Our DFT code, r²SCAN+rVV10 single point with independent-particle optics, 2 runs (12 atoms, 160 k-points, spin-polarised): 71 s (1 k-point for the optics, 41 empty bands) and 14 min (77 empty bands, k·p interpolation between the k-points) on 16 vCPUs (Intel Xeon).", "Together these used 5.3 vCPU-hours."]}}